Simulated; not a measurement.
{"formula": "AgPdRhO4", "space_group": "Imma", "property": "surface energy and band edges", "of": {"face": "(1 1 0)", "termination": "half a plane of Ag, with 2 O at 0.92 Å beneath it as cut"}, "method": {"name": "r²SCAN on a slab, with HSE06 for the band edges that are marked so", "program": "dft", "known_error": "In our tests on ten faces, ionisation energies were on average 0.4 eV off in HSE06 and 0.8 in r²SCAN, and up to 1.1 and 1.7 too low (MgO), and seven faces' affinities 0.3 and 0.4 eV off on average, and up to 0.9 and 1.2; the surface energy is untested."}, "notes": ["The band edges given are the crystal's own.", "The surface stress is rough: in our test on one face of a metal, it went from 0.8 to 1.9 N/m with the mesh and the thickness.", "The cut leaves half of one plane on each side, and a face that ends in a whole plane can have very different values.", "The cut breaks 5.1 Ag–O (2.22 to 2.23 Å), 5.1 Pd–O (2.05 Å) and 5.1 Rh–O (2.04 Å) bonds per nm², for the two new faces together.", "The slab is bare and stoichiometric. A learned potential (PET-OMat) chose its cut and starting positions, from which r²SCAN relaxed it, with its middle held. A reconstruction may have been missed.", "The remaining notes are on the crystal's structure and ground state.", "r²SCAN puts Cu's and Ag's filled d levels too high, so such a compound's gap is typically 0.8 to 1.5 eV too narrow, and can close."], "caution": "Some of these results are doubtful; see the notes after them.", "values": {"surface_energy_J_per_m2": 1.27, "ionisation_energy_eV": 5.19, "electron_affinity_eV": 4.92, "ionisation_energy_hse06_eV": 5.77, "electron_affinity_hse06_eV": 4.56, "work_function_eV": 5.08, "gap_at_face_eV": 0.0, "tensile_surface_stress_averaged_over_directions_N_per_m": 0.1, "outer_atoms_move_out_from_slab_middle_A": {"Ag": -0.59}}, "structure": {"cell": {"a": 6.246, "b": 6.291, "c": 8.769}, "sites": [["Ag", "4e", 0, 0.25, 0.6283], ["Pd", "4a", 0, 0, 0], ["Rh", "4c", 0.25, 0.25, 0.25], ["O", "8h", 0, 0.0427, 0.2299], ["O", "8i", 0.2096, 0.25, 0.0187]], "relaxed_in": "r²SCAN", "starting_structure": "a calculated one from the Alexandria database", "slab": {"atoms": 140, "thickness_A": 22.2, "surface_cell": {"a": 8.77, "b": 8.87, "gamma": 90.0}}}, "ground_state": {"method": "r²SCAN", "program": "dft", "energy_above_hull_meV_per_atom": 43, "magnetic_order": "none"}, "notes_on_the_results": {"notes": ["The face has states of its own at the Fermi level. Moments or a larger reconstruction could open a gap and lower the energy.", "The band edges in HSE06 rest on its gap for the crystal, of 1.21 eV. In our tests on eight semiconductors of Ru or Ir, HSE06's gaps were 0.3 eV wider than measured on average, and r²SCAN's were the nearer in six.", "HSE06 was run on a mesh that is coarse for a slab with no gap, so its band edges are less sure.", "Another cut of this face gives 1.28 J/m², as the mean of its two sides."]}, "run_times": {"this_property": ["The learned potential PET-OMat, first guess at the structure, which DFT may not use (14 atoms): 9 s on 4 vCPUs (AMD EPYC).", "The learned potential PET-OMat, screening and relaxations of candidate slabs, 3 runs (at most 128 atoms): from 2.0 min (1 face) to 11 min (12 faces) on 16 vCPUs, summing to 16 min.", "r²SCAN single point, 29 runs: from 17 s (28 atoms, 120 k-points) to 7.3 min (140 atoms, 49 k-points, cell with vacuum) on 16 vCPUs, summing to 57 min.", "r²SCAN single point, 4 runs: from 12 s (14 atoms, 175 k-points) to 87 s (42 atoms, 16 k-points, cell with vacuum) on 4 vCPUs (Intel Xeon), summing to 2.3 min.", "r²SCAN relaxation in a fixed cell, 15 runs (cell with vacuum): from 33 s (42 atoms, 16 k-points, 7 steps) to 7.4 min (140 atoms, 25 k-points, 5 steps) on 16 vCPUs, summing to 39 min.", "HSE06 single point with band energies (14 atoms, 108 k-points, bands at 4 k-points): 22 s on 16 vCPUs (AMD EPYC).", "r²SCAN single point with band energies, 2 runs (14 atoms, bands at 1 k-point): 10 s (108 k-points) and 10 s (5×5×5 k-mesh) on 4 vCPUs (Intel Xeon).", "r²SCAN single point with band energies (140 atoms, 49 k-points, bands at 16 k-points, cell with vacuum): 7.6 min on 16 vCPUs (AMD EPYC).", "HSE06 single point, 5 runs (cell with vacuum): from 3.0 min (42 atoms, 16 k-points) to 11 min (84 atoms, 9 k-points) on 16 vCPUs, summing to 32 min.", "Together these used 41 vCPU-hours.", "These runs were for 6 cuts of its faces together."]}}